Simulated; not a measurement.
{"formula": "Y2Ni2Au", "space_group": "P4/mbm", "property": "relaxed structure and formation energy", "method": {"name": "r²SCAN", "program": "our DFT code", "known_error": "On alloys and other crystals with few anions or none in our tests, it missed measured formation enthalpies by 0.05 eV per atom and volumes by 1.5% on average. Its competing phases and elements may have used any of our builds. Put on one zero, their energies agreed within 0.13 meV per atom in nine of ten, but about one magnetic run in fifty ended in another state."}, "notes": ["A learned potential took the relaxation's first steps, and DFT finished it. No distortion of lower symmetry was looked for, except any that an order of spins or orbitals brings, so the crystal may be unstable against one.", "The values with spin–orbit coupling rest on a further run, with no atom moved. All the others leave it out. In our tests on six compounds, our DFT code and VASP differed by 0.01 eV per atom on average in the coupling's effect on the formation energy.", "The hull is built from a list of measured and predicted phases of these elements, in the same method. Most of those were relaxed by a learned potential and then loosely by DFT, which in a few left the potential's cell as it was.", "In our tests the cohesive energies of 22 transition metals missed by 0.4 eV per atom on average, and a compound carries its elements' errors in proportion.", "The states at the Fermi level are averaged over about 0.1 eV.", "The formation energy is relative to hcp Y (ferromagnetic in r²SCAN, unlike the real metal; the moments lower that metal by about 40 meV per Y atom), ferromagnetic fcc Ni and fcc Au."], "values": {"formation_energy_eV_per_atom": -0.545, "energy_above_hull_meV_per_atom": 60, "cohesive_energy_eV_per_atom": 4.74, "band_gap_eV": 0.0, "states_at_fermi_level_per_eV_per_atom": 0.73, "unenhanced_sommerfeld_coefficient_mJ_per_K2_per_mol_of_atoms": 1.71, "density_g_per_cm3": 8.7, "volume_Å3_per_atom": 18.8, "magnetic_order": "none", "formation_energy_with_spin_orbit_eV_per_atom": -0.556, "band_gap_with_spin_orbit_eV": 0.0, "states_at_fermi_level_with_spin_orbit_per_eV_per_atom": 0.69, "dimensions_of_bonding": 3, "is_polar": false, "nearest_neighbours_Å": {"Ni–Ni": 2.36, "Y–Ni": 2.75, "Ni–Au": 2.86}, "neighbours": {"Y": "6 Ni (2 at 2.75 and 4 at 2.85 Å) and 4 Au at 3.20 Å", "Ni": "1 Ni at 2.36 Å, 6 Y (2 at 2.75 and 4 at 2.85 Å) and 2 Au at 2.86 Å", "Au": "4 Ni at 2.86 Å and 8 Y at 3.20 Å"}, "shortest_distances_of_other_pairs_Å": {"Y–Y": 3.66, "Au–Au": 3.68}, "lowest_mixture_of_other_formulas": [{"formula": "Y15Ni32", "space_group": "F-43m", "share_of_atoms": 0.553, "formation_energy_eV_per_atom": -0.371, "structure_is_from": "the Materials Project"}, {"formula": "YAu", "space_group": "Cmcm", "share_of_atoms": 0.4, "formation_energy_eV_per_atom": -0.957, "structure_is_from": "the Materials Project"}, {"formula": "YNi", "space_group": "Pnma", "share_of_atoms": 0.047, "formation_energy_eV_per_atom": -0.374, "structure_is_from": "the Materials Project"}], "energy_above_that_mixture_meV_per_atom": 60}, "structure": {"cell": {"a": 7.149, "c": 3.677}, "sites": [["Y", "4g", 0.1808, 0.6808, 0], ["Ni", "4h", 0.3831, 0.8831, 0.5], ["Au", "2b", 0, 0, 0.5]], "relaxed_in": "r²SCAN", "before_relaxation": {"source": "a calculated one from the Alexandria database", "space_group": "P4/mbm", "cell": {"a": 7.194, "c": 3.725}, "sites": [["Y", "4g", 0.1794, 0.6794, 0], ["Ni", "4h", 0.382, 0.882, 0.5], ["Au", "2b", 0, 0, 0.5]]}}, "notes_on_the_results": {"notes": ["Another structure of this formula, one from Alexandria in space group Cmmm, lies 43 meV per atom below the crystal. That structure has a formation energy of −0.588 eV per atom and 19.0 Å³ per atom, and is listed with 5 atoms in its primitive cell. On its own mesh of k-points, that structure's gap is zero in r²SCAN.", "No lower state came from starting with parallel or opposed spins."]}, "run_times": {"relaxation_and_ground_state": ["The learned potential PET-OMat, first guess at the structure, which DFT may not use (10 atoms): 11 s on 4 vCPUs (AMD EPYC).", "Our DFT code, r²SCAN single point, 9 runs (10 atoms): from 8 s (180 k-points, light settings) to 32 s (180 k-points, spin-polarised, light settings) on 4 vCPUs, summing to 2.4 min.", "Our DFT code, r²SCAN single point, 3 runs (20 atoms, 96 k-points, spin-polarised, light settings): 7 to 21 s each on 16 vCPUs, summing to 37 s.", "Our DFT code, r²SCAN relaxation (10 atoms, 192 k-points, 4 steps): 17 s on 4 vCPUs (AMD EPYC).", "Our DFT code, r²SCAN relaxation (10 atoms, 450 k-points, 4 steps): 15 s on 16 vCPUs (AMD EPYC).", "Our DFT code, r²SCAN single point with band energies (10 atoms, 224 k-points, bands at 138 k-points): 14 s on 16 vCPUs (Intel Xeon).", "Our DFT code, r²SCAN single point with density of states (10 atoms, 108 k-points, 864-point k-mesh for the density of states): 30 s on 4 vCPUs (Intel Xeon).", "Our DFT code, r²SCAN+SOC single point with density of states (10 atoms, 108 k-points, 864-point k-mesh for the density of states): 23 s on 16 vCPUs (Intel Xeon).", "Together these used 37 vCPU-minutes."]}}